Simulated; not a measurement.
{"formula": "Sc2ZrTiN4", "space_group": "P2/m", "property": "optical response and colour of a metal", "method": {"name": "r²SCAN", "program": "dft", "known_error": "In our tests on 21 metals, its reflectance near 633 nm missed the measured one by 4 percentage points in the median, but by 19 to 28 in copper, TiN and AuAl₂, and in an earlier test by 38 in VN."}, "notes": ["The spectrum is that of independent particles, without local fields or spin–orbit coupling. The free electrons' damping isn't calculated, but taken as 0.1 eV. The transitions between bands are smeared by 0.1 eV, and their lifetimes, which would smooth peaks and dips, are left out.", "A reflectance is a flat surface's at normal incidence, and the colour is that of its mirror reflection in daylight. They and ε are means over polarisations. The film is free-standing and has that mean ε, and the sunlight is AM1.5G. The sphere is far smaller than the wavelength, and a value for a range is a mean over photon energy. The dip is the lowest clear local minimum from 390 to 750 nm, and its place is only rough.", "The lowest plasmon is taken as the first energy at which ε₁ rises through zero with an ε₂ under 2, or under 5 if that zero is sharp. The strongest peak of energy loss can lie far higher."], "structure": {"cell": {"a": 5.439, "b": 3.148, "c": 5.47, "beta": 109.37}, "sites": [["Sc", "1a", 0, 0, 0], ["Sc", "1e", 0.5, 0.5, 0], ["Zr", "1f", 0, 0.5, 0.5], ["Ti", "1g", 0.5, 0, 0.5], ["N", "2m", 0.2551, 0, 0.7464], ["N", "2n", 0.2591, 0.5, 0.2584]], "relaxed_in": "r²SCAN", "starting_structure": "a calculated one from the Alexandria database"}, "values": {"unscreened_plasma_energy_of_free_electrons_eV": 5.61, "least_unscreened_plasma_energy_over_polarisations_eV": 5.34, "polarisation_of_plasmon_and_onset": "none, as they are those of the mean ε", "lowest_plasmon_eV": 2.16, "interband_onset_eV": null, "width_of_clear_window_above_plasmon_eV": 0.0, "reflectance_percent": {"450 nm": 17, "550 nm": 11, "633 nm": 52, "650 nm": 58}, "permittivity_at_633_nm": {"ε1": -2.2, "ε2": 2.3}, "dip_in_reflectance": {"wavelength_nm": 540, "reflectance_percent": 11}, "interband_ε2": {"0.5 eV": 9.1, "0.75 eV": 3.4, "1 eV": 4.8, "1.25 eV": 4.3, "1.5 eV": 3.0, "2 eV": 1.8, "3 eV": 2.9, "5 eV": 6.6}, "plasmonic_quality_−ε1/ε2_at_633_nm": 0.98, "colour_CIELAB": {"L*": 53, "a*": 36, "b*": 9, "C*": 38}, "sunlight_absorbed_by_an_opaque_piece_percent": 42, "daylight_through_a_10_nm_film_percent": 79, "width_of_hyperbolic_range_eV": 0.0, "absorption_of_a_small_sphere_in_water_um2_per_um3": {"400 to 700 nm": 30, "700 to 1350 nm": 12}, "mean_interband_ε2_from_800_to_2500_nm": 4.3}, "ground_state": {"method": "r²SCAN", "program": "dft", "energy_above_hull_meV_per_atom": 35, "magnetic_order": "none"}, "notes_on_the_results": {"notes": ["The free electrons' plasma energy is 5.61 eV (5.8 at 7° from a, 5.6 along b and 5.3 nearly perpendicular to the ab plane). With the transitions between bands, the lowest plasmon lies at 2.16 eV, where the mean ε₁ rises through zero and ε₂, with the free electrons' part, is 1.9.", "Up to 8 eV, the mean ε₂ of the transitions between bands has a local peak of 5.0 at 1.1 eV. It is already over 1 at 0.3 eV, the lowest energy that is looked at, so no onset is given. It is over 1 at the plasmon, so no clear window, in which it would stay under 1, opens there.", "At 633 nm, by axis, ε is −2.5 + 2.4i at 47° from a, −2.2 + 1.5i along b and −1.9 + 2.9i at 28° from c. Depending on the polarisation, the reflectance runs from 44 to 59%, a contrast of 15 points.", "Between 0.5 and 5 eV, a small sphere of it in water absorbs with its most prominent peak at 1.88 eV, where its cross-section for each volume is 90 μm² per μm³ and ε is −3.3 + 1.6i for the polarisation that absorbs most. The sphere's plasmon needs ε₁ near −3.5 and a small ε₂.", "From 7.80 eV to 8 eV, the highest that is looked at, ε₁ is negative for one polarisation and positive for another, and that is the widest of several such stretches. But to count as hyperbolic it has to be larger in size than ε₂ in both, and no such range is 0.05 eV wide. Within that stretch it comes nearest at 7.93 eV, where ε is −0.61 + 8.4i at 20° from a and 0.54 + 7.6i at 39° from c."]}, "run_times": {"this_property": ["r²SCAN single point with independent-particle optics (8 atoms, 686 k-points, 84 bands, k·p interpolation between the k-points): 2.0 min on 4 vCPUs (Intel Xeon)."]}}